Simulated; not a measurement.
{"formula": "Ag2AuGa2", "space_group": "C2/c", "property": "electric field gradients and quadrupole couplings", "method": {"name": "r²SCAN", "program": "dft", "known_error": "These runs use's own PAW data, which differ from the ground state's."}, "notes": ["The gradients are for atoms at rest. Vzz is the tensor's principal value of largest size. A coupling is the size of eQVzz/h, for the isotope's tabulated quadrupole moment Q (Stone, IAEA, INDC(NDS)-0833, 2021).", "Spin–orbit coupling is left out, which can move the gradients at and beside Au. In our tests it moved some heavy elements' by next to nothing, and Bi's in Bi₂Se₃ by over half."], "caution": "Some of these results are doubtful; see the notes after them.", "values": {"sites": {"Ag": {"Vzz_1e21_V_per_m2": 4.54, "asymmetry": 0.45}, "Au": {"Vzz_1e21_V_per_m2": 13.4, "asymmetry": 0.52, "Vzz_axis": "along a", "isotope": "197Au", "quadrupole_coupling_size_MHz": 178, "highest_NQR_line_MHz": 92.7}, "Ga": {"Vzz_1e21_V_per_m2": 8.01, "asymmetry": 0.85, "isotope": "69Ga", "quadrupole_coupling_size_MHz": 33.1, "highest_NQR_line_MHz": 18.5}}}, "structure": {"cell": {"a": 8.291, "b": 6.75, "c": 7.229, "beta": 119.6}, "sites": [["Ag", "8f", 0.152, 0.0466, 0.4608], ["Au", "4e", 0, 0.666, 0.25], ["Ga", "8f", 0.121, 0.3215, 0.1544]], "relaxed_in": "r²SCAN", "starting_structure": "a calculated one from the Alexandria database"}, "ground_state": {"method": "r²SCAN", "program": "dft", "energy_above_hull_meV_per_atom": 110, "magnetic_order": "none"}, "notes_on_the_results": {"notes": ["By Löwdin's projections in the DFT code, Au's d orbitals hold 9.61 electrons, and dxy + dx²−y² − (dxz + dyz)/2 − dz² is −0.05, with z along the axis of Vzz. These counts move charge from anions to cations, so they compare only between sites with like neighbours, and to about 0.03 electron. A positive imbalance makes Vzz more positive, but uneven p orbitals, which aren't counted, often outweigh it.", "The gradient at Au is less sure than the known error says. Those of linear gold(I) were 11 to 38% too small, and those of square-planar gold(III) up to 1.9 mm/s off, most of all where the measured one is near zero.", "At Ag and Ga, a coarser mesh of k-points may change the gradient by up to a quarter, or by 0.04 × 10²¹ V/m² where it is small.", "Where the asymmetry is near 1, Vzz's sign and axis say little."]}, "run_times": {"this_property": ["r²SCAN single point with electric field gradients (10 atoms, 2,160 k-points): 1.7 min on 16 vCPUs (Intel Xeon).", "r²SCAN single point with electric field gradients on a coarser k-mesh as a check (10 atoms, 1,080 k-points): 76 s on 4 vCPUs (Intel Xeon).", "r²SCAN single point (10 atoms, 567 k-points): 26 s on 16 vCPUs (AMD EPYC).", "Together these used 39 vCPU-minutes."]}}